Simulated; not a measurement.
{"formula": "VSn4", "space_group": "Im-3m", "property": "Mössbauer parameters", "of": {"nucleus": "119Sn"}, "method": {"name": "r²SCAN", "program": "dft", "known_error": "In our tests its isomer shifts missed 27 measured ones by 0.12 mm/s on average, and its splittings were typically a quarter off, and too large for tin(II)."}, "notes": ["The parameters are for atoms at rest. Velocities are for the γ ray of 23.87 keV. The splitting has the sign of eQVzz, for the excited level's tabulated quadrupole moment Q of −132 mb (Stone, IAEA, INDC(NDS)-0833, 2021).", "The hyperfine field rests on the calculated magnetic order, leaves out its orbital and dipolar parts, and isn't given as a value. At Sb in Pd₂MnSb it was 15% too large (Phys. Rev. C 13, OSTI 7362589).", "The isomer shift is against CaSnO₃ or SnO₂, from the density at the nucleus by a straight line that is fitted to the measured shifts of 27 sites. How well it ranks similar crystals hasn't been tested.", "Spin–orbit coupling is left out, which can move the gradients at and beside Sn. In our tests it moved some heavy elements' by next to nothing, and Bi's in Bi₂Se₃ by over half.", "The gradients are those of the magnetic state, whose order, uneven filling of the orbitals or slight distortion can give a site a gradient or an asymmetry that the structure's symmetry forbids.", "The remaining notes are on the crystal's structure and ground state.", "r²SCAN puts grey tin, the reference for Sn, about 0.1 eV per atom too far below white tin, the metal (against the real difference in Mehl et al., arXiv:2010.07168). So a metal's formation energy can be about 0.1 eV too high for each Sn atom, as our fit to measured intermetallics also finds, with a wide scatter. That changes its energy above the hull only where elemental Sn is a competing phase.", "r²SCAN can give a metal moments that are too large, or that the real one lacks, and can choose the wrong order."], "caution": "The crystal's structure or ground state is in some doubt; see the notes after the results.", "structure": {"cell": {"a": 6.346}, "sites": [["V", "2a", 0, 0, 0], ["Sn", "8c", 0.25, 0.25, 0.25]], "relaxed_in": "r²SCAN", "starting_structure": "a calculated one from the Alexandria database"}, "values": {"sites": {"Sn": {"isomer_shift_mm_per_s": 2.21, "quadrupole_splitting_mm_per_s": 1.86, "Vzz_1e21_V_per_m2": -22.4, "asymmetry": 0.0, "Vzz_axis": "along ⟨111⟩ (towards a neighbouring V)", "contact_hyperfine_field_T": null}}}, "ground_state": {"method": "r²SCAN", "program": "dft", "energy_above_hull_meV_per_atom": 81, "magnetic_order": "antiferromagnetic"}, "notes_on_the_results": {"notes": ["At Sn the calculation gives a contact hyperfine field of zero.", "By Löwdin's projections, Sn's valence shell holds 1.48 s and 2.61 p electrons, of which the p orbital along the axis of Vzz holds 1.00 electrons, and the two across it 0.80 each on average. These counts move charge from anions to cations, so they compare only between sites with like neighbours, and to about 0.03 electron. In our tests an imbalance of under 0.2 electron followed the gradient poorly. In a few test crystals an s electron was worth about +3.6 mm/s of shift, and a p electron −0.4.", "The remaining notes are on the crystal's structure and ground state.", "The crystal's relaxation moved far from the starting structure.", "The crystal's relaxation began in space group I-42m with 5 atoms in the primitive cell, and ended within 0.03 Å of the higher symmetry of space group Im-3m."]}, "run_times": {"this_property": ["r²SCAN single point with electric field gradients, 2 runs (10 atoms, spin-polarised): 16 s (686 k-points) and 74 s (1,458 k-points) on 16 vCPUs.", "r²SCAN single point (10 atoms, 360 k-points, spin-polarised): 14 s on 16 vCPUs (AMD EPYC).", "Together these used 28 vCPU-minutes."]}}